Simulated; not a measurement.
{"formula": "BaCaFeN2", "space_group": "C2/m", "property": "band gap and magnetic moments under pressure", "method": {"name": "r²SCAN, from cells of slightly less and more volume with the shape and atoms relaxed, at 0 K", "program": "dft", "known_error": "In our tests of r²SCAN on nine mostly stiff crystals without moments, the gap's dE/d ln V was on average 1.0 eV from the measured one and its dE/dP 7 meV per GPa, though a soft crystal's error per GPa can be many times that, and those tests say nothing of a magnet's slopes."}, "notes": ["The remaining notes are on the crystal's structure and ground state.", "r²SCAN can choose the wrong magnetic order, or give one to a crystal that really has none.", "r²SCAN puts the magnetic metals Cr, Fe and Co too low in energy beside many of their compounds, so this crystal's energy above the hull may be too high."], "caution": "Some of these results are doubtful; see the notes after them.", "values": {"gap_slope_with_pressure_meV_per_GPa": -3.8, "gap_slope_with_log_volume_eV": 0.21, "least_direct_gap_slope_with_log_volume_eV": -0.35, "log_moment_slope_with_log_volume": 0.36, "hydrostatic_bulk_modulus_GPa": 55.6}, "structure": {"cell": {"a": 12.514, "b": 4.984, "c": 8.276, "beta": 130.36}, "sites": [["Ba", "4i", 0.0765, 0, 0.3562], ["Ca", "4i", 0.3089, 0, 0.1631], ["Fe", "4i", 0.3745, 0, 0.8845], ["N", "4i", 0.1919, 0, 0.784], ["N", "4i", 0.4917, 0, 0.8177]], "relaxed_in": "r²SCAN", "starting_structure": "a calculated one, made by putting other elements into a structure from the Materials Project or the Crystallography Open Database and relaxing it with the learned potential PET-OMat"}, "ground_state": {"method": "r²SCAN", "program": "dft", "energy_above_hull_meV_per_atom": 35, "band_gap_eV": 0.98, "magnetic_order": "antiferromagnetic"}, "notes_on_the_results": {"notes": ["With 2% less and more volume (steps of 0.02 in ln V), and the shape and atoms relaxed, in the same magnetic order, the pressure changes by +1.15 and −1.08 GPa, which is a bulk modulus of 55.6 GPa. Each 1% of volume changes a by 0.28%, b by 0.16% and c by 0.44%, and the angles too.", "The r²SCAN gap changes by −5 meV when squeezed and by +3 meV when stretched, so dE/d ln V is 0.21 eV and dE/dP is −3.8 meV per GPa.", "The least direct gap changes by +7 meV when squeezed and by −7 meV when stretched, so its dE/d ln V is −0.35 eV and its dE/dP is 6.2 meV per GPa.", "The integral of the spin density's size, which is 0.67 μB per atom, changes by −0.72% when squeezed and by +0.71% when stretched, so d ln m/d ln V is 0.36.", "A slope of under 1 eV in the volume is within the method's error, so even its sign is unsure.", "The remaining notes are on the crystal's structure and ground state.", "Without a U, the gap in r²SCAN of a compound with moments on an open d shell can be several times too narrow."]}, "run_times": {"this_property": ["r²SCAN relaxation in a fixed cell, 7 runs (20 atoms, 96 k-points, spin-polarised): from 23 s (1 step) to 52 s (5 steps) on 16 vCPUs (AMD EPYC), summing to 4.4 min.", "r²SCAN single point with band energies, 3 runs (20 atoms, 96 k-points, bands at 61 k-points, spin-polarised): 28 to 35 s each on 16 vCPUs (AMD EPYC), summing to 97 s.", "Together these used 96 vCPU-minutes."]}}